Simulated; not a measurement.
{"formula": "Co2SiO4", "space_group": "Pnma", "property": "relaxed structure and ground state", "method": {"name": "BEEF-vdW", "program": "VASP 6.6.1", "in_general": "The crystal is relaxed with density functional theory in VASP, a plane-wave PAW code, using BEEF-vdW, a nonlocal van der Waals functional that was trained on molecules, solids and surfaces, with spin. DFT starts from a learned potential's guess (PET-MAD or PET-OMat) where that lies near the starting structure, and from the starting structure too where the guess goes far. A few collinear magnetic orders are tried wherever a moment survives, and the relaxation keeps the starting symmetry unless such an order lowers it. All this is at 0 K, for perfectly ordered crystals, without zero-point energy, spin–orbit coupling or a Hubbard U. VASP gives the energies, forces and stresses, and our own optimiser moves the atoms and the cell, with the stress corrected for the finite cutoff."}, "values": {"volume_Å3_per_atom": 10.92, "density_g_per_cm3": 4.56, "formation_energy_eV_per_atom": -1.569, "band_gap_eV": 0.34, "least_direct_gap_eV": 0.41, "magnetic_order": "ferrimagnetic", "net_spin_moment_μB_per_formula_unit": 1.5, "largest_atomic_spin_moment_μB": 2.53}, "structure": {"cell": {"a": 10.424, "b": 6.049, "c": 4.851}, "sites": [["Co", "4a", 0, 0, 0], ["Co", "4c", 0.221, 0.25, 0.4918], ["Si", "4c", 0.4045, 0.25, 0.9278], ["O", "4c", 0.0509, 0.25, 0.7137], ["O", "4c", 0.4074, 0.25, 0.2648], ["O", "8d", 0.1641, 0.5332, 0.2812]], "relaxed_in": "BEEF-vdW", "starting_structure": "a measured one from the Crystallography Open Database", "before_relaxation": {"space_group": "Pnma", "cell": {"a": 10.3, "b": 6.003, "c": 4.782}, "sites": [["Co", "4a", 0, 0, 0], ["Co", "4c", 0.2235, 0.25, 0.4914], ["Si", "4c", 0.4051, 0.25, 0.9282], ["O", "4c", 0.0513, 0.25, 0.7156], ["O", "4c", 0.408, 0.25, 0.2671], ["O", "8d", 0.1642, 0.5336, 0.2817]]}}, "measured": ["Measured at 300 K: a = 10.300 Å, b = 6.003 Å and c = 4.782 Å (Sazonov et al., Acta Crystallographica B, 2008; COD 2104226). The relaxed volume is 3.5% larger. In the measured cell, the relaxed fractional coordinates put every atom within 0.03 Å of its measured place."], "notes_on_the_results": {"notes": ["Relaxed Co₂SiO₄: space group Pnma, 28 atoms in the primitive cell, 10.92 Å³ per atom, 4.56 g/cm³", "Neighbours: Co1 has 6 O (2 at 2.12, 2 at 2.13 and 2 at 2.20 Å) [CoO₆ octahedron, angles 74 to 106°]. Co2 has 6 O at 2.07 to 2.26 Å [CoO₆ octahedron, angles 71 to 111°]. Si has 4 O (1 at 1.64, 2 at 1.65 and 1 at 1.67 Å) [SiO₄ tetrahedron, angles 103 to 116°]. O1 has 1 Si at 1.67 Å and 3 Co (1 at 2.07 and 2 at 2.12 Å). O2 has 1 Si at 1.64 Å and 3 Co (2 at 2.13 and 1 at 2.23 Å). O3 has 1 Si at 1.65 Å and 3 Co (1 at 2.08, 1 at 2.20 and 1 at 2.26 Å). The shortest Co–Si distance is 2.75 Å, Co–Co 3.02 Å and Si–Si 3.69 Å.", "Formation energy: −1.569 eV per atom, from ferromagnetic hcp Co (space group P6_3/mmc), Si (space group Fd-3m) and O₂ molecules.", "Magnetism: ferrimagnetic, with a net moment of 1.50 μB per formula unit (μ₀M = 0.229 T). Spins are parallel out to 3.02 Å, and opposed in 1/4 of the Co1–Co2 pairs at 3.28 Å and in 3/4 at 3.65 Å. The moments within atomic spheres, whose radii are about 0.4 of each atom's shortest bond and so grow with it, are Co1 ±2.52; Co2 2.52, 2.49 and −2.49; O1 0.14, 0.05 and −0.05; O2 0.12, −0.06 and −0.12; O3 0.13, 0.05 and −0.04 μB.", "This is the lowest state found from 31 collinear starts. On the structure relaxed from parallel spins, rougher runs with fewer k-points give the states these energies in meV per Co, by the share of pairs that are opposed: none of Co1–Co1 at 3.00 Å, all of Co1–Co2 at 3.28 Å and all at 3.68 Å, −40; this order (none of Co1–Co1 at 3.00 Å, 1/4 of Co1–Co2 at 3.28 Å and 3/4 at 3.68 Å), −38; none of Co1–Co1 at 3.00 Å, half of Co1–Co2 at 3.28 Å and half at 3.68 Å, −32; all of Co1–Co1 at 3.00 Å, half of Co1–Co2 at 3.28 Å and half at 3.68 Å, −2.9; parallel, 0. With each relaxed and with the full k-points, this state lies 43 meV per Co below parallel spins. The order that is lowest in the list was relaxed too, and ended clearly higher. The list leaves out further states, from −25 up.", "This order strains the crystal by up to 0.3% and shifts atoms by up to 0.04 Å, which is averaged out in the structure above.", "Band gap (BEEF-vdW): 0.34 eV, from the top of the valence bands at a point near k = (0.5, 0, 0.11) in the minority spin to the bottom of the conduction bands at the zone-boundary point k = (0, 0, 0.5) in the other. The least direct gap within one spin is 0.41 eV, at Γ. Here k is in the reciprocal axes of the conventional cell."]}, "run_times": {"this_calculation": ["The learned potential PET-OMat, first guess at the structure, which DFT may not use (28 atoms): 12 s on 4 vCPUs (Intel Xeon).", "VASP, BEEF-vdW single point, 41 runs: from 2.8 min (28 atoms, 18 k-points, spin-polarised, light settings) to 52 min (28 atoms, 36 k-points, spin-polarised, light settings) on 32 vCPUs, summing to 9.9 h.", "The learned potential PET-OMat, finite-difference Hessian to precondition DFT's relaxation, 6 runs (28 atoms): 8 to 17 s each on 4 vCPUs, summing to 80 s.", "VASP, BEEF-vdW relaxation, 6 runs (28 atoms, spin-polarised): from 24 min (36 k-points, 5 steps) to 4.1 h (36 k-points, 16 steps) on 32 vCPUs, summing to 6.4 h.", "VASP, BEEF-vdW single point with band energies (28 atoms, 72 k-points, bands at 182 k-points, spin-polarised): 58 min on 32 vCPUs (AMD EPYC).", "Together these used 554 vCPU-hours."]}}